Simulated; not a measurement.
{"series": "Trapped holes in amorphous Ga–Zn oxide (Ga:Zn = 2:1)", "what_changes": "the site", "about": "These values are gathered from the members' own records, and the series may have further members that aren't given here. A pair of members is compared in the methods that have both. The methods disagree on it if two put it in opposite orders, each by more than any stated margin, and it's otherwise too close to tell if one is within that margin. Signs are counted likewise. A percentage is null where the mean size is within the margin. Agreement between methods doesn't show that they're right.", "quantities": [{"quantity": "the level (+2/0) from the conduction edge, in eV", "methods_and_checks": ["Plane-wave PAW DFT in our DFT code, in periodic amorphous cells of about 72 metal atoms that a learned potential quenched and r²SCAN relaxed. r²SCAN found the structures, and the hybrids are single points there. DD-PBE0 has 1/ε∞ of exact exchange, and HISS is a double range-separated hybrid. Each site is an O that was chosen for having the largest share of its cell's highest filled level in r²SCAN. \"HSE06, relaxed\" is no single point, but has each structure converged again in HSE06. At each charge DFT relaxed starting structures about the site. Where a first round of those gave a form of the wanted sort, with an even number of electrons, a learned potential proposed more. The lowest form of that sort was taken, which needn't be the lowest in the cell. Where hops were searched, it then settled, step by step, into any lower minimum that it reaches with its charge kept, either over less than 0.2 eV or, if that minimum is no hop away, by a way no higher than its lowest hop. The film wasn't annealed about it. No atom comes or goes, and charge 0 is the perfect film. At +2 two O are bonded, as a peroxide. The first starts lay within about 3.5 Å of the chosen O, and were followed wherever they relaxed to. At +1 one hole is trapped, within 4.2 Å of the chosen O, and may lie on other atoms. A single hole counts as trapped if two atoms have at least 0.45 of its spin in r²SCAN, by Hirshfeld's moments. r²SCAN tends to spread a hole, and to distort the film too little about it. It may find none where a hybrid would, and the hybrids' single points may bind one too weakly. That, or a missed form, would make the correlation energy U too low. So a hole was also relaxed in HSE06 directly, with the metals pushed back from one O near the defect, and the spin set there. It began from r²SCAN's lowest minimum, or from the form with no hole, and r²SCAN's starts may include its result. In \"HSE06, relaxed\", levels and comparisons between sites take the lower of the two forms, unless that hole went over 4.2 Å away. Where it's over 0.1 eV the lower, those comparisons leave out the other methods' values that involve this charge, as a film's means always do. They leave out those values in every method where HSE06's hole didn't stay at the defect, and r²SCAN's lies over 0.2 eV above one that spread or went elsewhere. A formation energy has the Fermi level at the same method's conduction edge and has Kumagai and Oba's correction for a charge's images. A level (q/q′) is the Fermi level at which those charges' lowest forms tie. Unless they say otherwise, levels are counted from the same method's conduction edge in the perfect cell, with its atoms at rest, so a positive one is in the band. The valence edge is that cell's highest filled level, and a level under it means that the holes would rather be in the band. Two charges' forms may lie at different places, and what is calculated from both then includes the energy of that move. A site that has no such form, as one that traps nothing, has no value. At 30 sites of ten such defects in three compositions, r²SCAN's search was repeated with up to twice the starts and other random shakes. Of their 55 forms, 51 kept their energy within 0.05 eV. The other four differed by 0.3 to 0.5 eV (20 to 35% of r²SCAN's mean gap), two each way, so a search can miss a lower form. In cells four times as large, relaxed again in r²SCAN at the lower cutoff and with no new search, 55 formation energies moved by 0.13 eV, and 39 levels by 0.12 (root mean squares; both about 9% of that gap). Those of charged added O, of two holes and of two trapped electrons moved by up to 0.5. One lone hole spread further there. At the same structures, 16 r²SCAN levels differed in VASP by 0.04 eV, and 47 formation energies by 0.08 (root mean squares; 3 and 6% of that gap). From each method's conduction edge, 27 two-electron levels of added O, and of N, F or Cl in an O's place, lay on average 0.60 eV higher in r²SCAN than in the RPA with G₀W₀'s edge, and 0.42 higher in HSE06 (20 and 14% of G₀W₀'s gap). DD-PBE0's and HISS's differed from the RPA's by 2 and 4% of it (root mean squares). No energy or level of this defect in an amorphous film was compared with a measurement, so those and their trends with composition are unchecked. We found no sound measured energy of a peroxide of In, Ga or Zn. In crystals, the enthalpies of making Li₂O₂, SrO₂ and BaO₂ from their metals' oxides and O₂ were compared with measured ones, at 298 K and with r²SCAN's harmonic modes. HSE06's were too high by 0.29 eV for each added O (a root mean square; 49% of their size), which misses our bar of 0.2 eV, DD-PBE0's by 49%, HISS's by 41% and r²SCAN's by 27%. HSE06's changes between metals were off by 17% of the measured changes, within our bar of 50%. In crystalline β-Ga₂O₃ a spin resonance is put down to a hole that traps itself on one O, though that is disputed. r²SCAN's search found none there, which is a miss. HSE06's direct relaxation was added after that, and so doesn't count, but traps one, with its level 0.14 eV (3% of the gap) over the valence edge. HSE06's gap of amorphous InGaZnO₄ is 21% under measured ones, and DD-PBE0's and HISS's are 8 to 9% over."], "members": [{"member": "cell 1, site 138", "r²SCAN": -2.29, "HSE06": -2.55, "DD-PBE0": -3.13, "HISS": -2.99, "HSE06, relaxed": -2.56}, {"member": "cell 2, site 101", "r²SCAN": -1.99, "HSE06": -2.24, "DD-PBE0": -2.81, "HISS": -2.66, "HSE06, relaxed": -2.26}, {"member": "cell 3, site 84", "r²SCAN": -2.13, "HSE06": -2.39, "DD-PBE0": -2.97, "HISS": -2.89, "HSE06, relaxed": -2.41}, {"member": "cell 4, site 87", "r²SCAN": -2.07, "HSE06": -2.35, "DD-PBE0": -2.96, "HISS": -2.91, "HSE06, relaxed": -2.37}, {"member": "cell 5, site 141", "r²SCAN": -2.01, "HSE06": -2.27, "DD-PBE0": -2.84, "HISS": -2.7, "HSE06, relaxed": -2.28}, {"member": "cell 6, site 92", "r²SCAN": -2.08, "HSE06": -2.38, "DD-PBE0": -3.0, "HISS": -2.95, "HSE06, relaxed": -2.38}, {"member": "cell 7, site 117", "r²SCAN": -2.07, "HSE06": -2.36, "DD-PBE0": -2.94, "HISS": -2.81, "HSE06, relaxed": -2.4}, {"member": "cell 8, site 112", "r²SCAN": -2.45, "HSE06": -2.74, "DD-PBE0": -3.34, "HISS": -3.24, "HSE06, relaxed": -2.74}], "agreement": {"margin": 0.05, "all methods": {"on_each_member's_sign": {"agree": 8, "disagree": 0}, "on_each_pair's_order": {"agree": 20, "disagree": 0, "too_close_to_tell": 8}}, "HSE06 against r²SCAN": {"on_each_member's_sign": {"agree": 8, "disagree": 0}, "on_each_pair's_order": {"agree": 21, "disagree": 0, "too_close_to_tell": 7}, "mean_difference": -0.274, "mean_absolute_difference_as_percent_of_the_mean_size": 12.8, "mean_absolute_difference_in_changes_between_members_as_percent_of_their_mean_size": 12.7}, "DD-PBE0 against r²SCAN": {"on_each_member's_sign": {"agree": 8, "disagree": 0}, "on_each_pair's_order": {"agree": 21, "disagree": 0, "too_close_to_tell": 7}, "mean_difference": -0.863, "mean_absolute_difference_as_percent_of_the_mean_size": 40.4, "mean_absolute_difference_in_changes_between_members_as_percent_of_their_mean_size": 24.5}, "HISS against r²SCAN": {"on_each_member's_sign": {"agree": 8, "disagree": 0}, "on_each_pair's_order": {"agree": 21, "disagree": 0, "too_close_to_tell": 7}, "mean_difference": -0.758, "mean_absolute_difference_as_percent_of_the_mean_size": 35.5, "mean_absolute_difference_in_changes_between_members_as_percent_of_their_mean_size": 50.7}, "HSE06, relaxed against r²SCAN": {"on_each_member's_sign": {"agree": 8, "disagree": 0}, "on_each_pair's_order": {"agree": 21, "disagree": 0, "too_close_to_tell": 7}, "mean_difference": -0.289, "mean_absolute_difference_as_percent_of_the_mean_size": 13.5, "mean_absolute_difference_in_changes_between_members_as_percent_of_their_mean_size": 13.9}}}, {"quantity": "the level (+2/+1) from the conduction edge, in eV", "methods_and_checks": ["Plane-wave PAW DFT in our DFT code, in periodic amorphous cells of about 72 metal atoms that a learned potential quenched and r²SCAN relaxed. r²SCAN found the structures, and the hybrids are single points there. DD-PBE0 has 1/ε∞ of exact exchange, and HISS is a double range-separated hybrid. Each site is an O that was chosen for having the largest share of its cell's highest filled level in r²SCAN. \"HSE06, relaxed\" is no single point, but has each structure converged again in HSE06. At each charge DFT relaxed starting structures about the site. Where a first round of those gave a form of the wanted sort, with an even number of electrons, a learned potential proposed more. The lowest form of that sort was taken, which needn't be the lowest in the cell. Where hops were searched, it then settled, step by step, into any lower minimum that it reaches with its charge kept, either over less than 0.2 eV or, if that minimum is no hop away, by a way no higher than its lowest hop. The film wasn't annealed about it. No atom comes or goes, and charge 0 is the perfect film. At +2 two O are bonded, as a peroxide. The first starts lay within about 3.5 Å of the chosen O, and were followed wherever they relaxed to. At +1 one hole is trapped, within 4.2 Å of the chosen O, and may lie on other atoms. A single hole counts as trapped if two atoms have at least 0.45 of its spin in r²SCAN, by Hirshfeld's moments. r²SCAN tends to spread a hole, and to distort the film too little about it. It may find none where a hybrid would, and the hybrids' single points may bind one too weakly. That, or a missed form, would make the correlation energy U too low. So a hole was also relaxed in HSE06 directly, with the metals pushed back from one O near the defect, and the spin set there. It began from r²SCAN's lowest minimum, or from the form with no hole, and r²SCAN's starts may include its result. In \"HSE06, relaxed\", levels and comparisons between sites take the lower of the two forms, unless that hole went over 4.2 Å away. Where it's over 0.1 eV the lower, those comparisons leave out the other methods' values that involve this charge, as a film's means always do. They leave out those values in every method where HSE06's hole didn't stay at the defect, and r²SCAN's lies over 0.2 eV above one that spread or went elsewhere. A formation energy has the Fermi level at the same method's conduction edge and has Kumagai and Oba's correction for a charge's images. A level (q/q′) is the Fermi level at which those charges' lowest forms tie. Unless they say otherwise, levels are counted from the same method's conduction edge in the perfect cell, with its atoms at rest, so a positive one is in the band. The valence edge is that cell's highest filled level, and a level under it means that the holes would rather be in the band. Two charges' forms may lie at different places, and what is calculated from both then includes the energy of that move. A site that has no such form, as one that traps nothing, has no value. At 30 sites of ten such defects in three compositions, r²SCAN's search was repeated with up to twice the starts and other random shakes. Of their 55 forms, 51 kept their energy within 0.05 eV. The other four differed by 0.3 to 0.5 eV (20 to 35% of r²SCAN's mean gap), two each way, so a search can miss a lower form. In cells four times as large, relaxed again in r²SCAN at the lower cutoff and with no new search, 55 formation energies moved by 0.13 eV, and 39 levels by 0.12 (root mean squares; both about 9% of that gap). Those of charged added O, of two holes and of two trapped electrons moved by up to 0.5. One lone hole spread further there. At the same structures, 16 r²SCAN levels differed in VASP by 0.04 eV, and 47 formation energies by 0.08 (root mean squares; 3 and 6% of that gap). From each method's conduction edge, 27 two-electron levels of added O, and of N, F or Cl in an O's place, lay on average 0.60 eV higher in r²SCAN than in the RPA with G₀W₀'s edge, and 0.42 higher in HSE06 (20 and 14% of G₀W₀'s gap). DD-PBE0's and HISS's differed from the RPA's by 2 and 4% of it (root mean squares). No energy or level of this defect in an amorphous film was compared with a measurement, so those and their trends with composition are unchecked. We found no sound measured energy of a peroxide of In, Ga or Zn. In crystals, the enthalpies of making Li₂O₂, SrO₂ and BaO₂ from their metals' oxides and O₂ were compared with measured ones, at 298 K and with r²SCAN's harmonic modes. HSE06's were too high by 0.29 eV for each added O (a root mean square; 49% of their size), which misses our bar of 0.2 eV, DD-PBE0's by 49%, HISS's by 41% and r²SCAN's by 27%. HSE06's changes between metals were off by 17% of the measured changes, within our bar of 50%. In crystalline β-Ga₂O₃ a spin resonance is put down to a hole that traps itself on one O, though that is disputed. r²SCAN's search found none there, which is a miss. HSE06's direct relaxation was added after that, and so doesn't count, but traps one, with its level 0.14 eV (3% of the gap) over the valence edge. HSE06's gap of amorphous InGaZnO₄ is 21% under measured ones, and DD-PBE0's and HISS's are 8 to 9% over."], "members": [{"member": "cell 1, site 138", "r²SCAN": -2.32, "HSE06": -2.16, "DD-PBE0": -2.65, "HISS": -2.41, "HSE06, relaxed": -2.28}, {"member": "cell 2, site 101", "note": "Its charges' forms lie 3.7 Å apart.", "r²SCAN": -2.17, "HSE06": -1.92, "DD-PBE0": -2.34, "HISS": -2.05, "HSE06, relaxed": -2.02}, {"member": "cell 3, site 84", "r²SCAN": -2.37, "HSE06": -2.22, "DD-PBE0": -2.72, "HISS": -2.54, "HSE06, relaxed": -2.31}, {"member": "cell 4, site 87", "note": "Its charges' forms lie 3.6 Å apart.", "HSE06, relaxed": -2.02}, {"member": "cell 5, site 141", "r²SCAN": -1.63, "HSE06": -1.6, "DD-PBE0": -2.13, "HISS": -1.9, "HSE06, relaxed": -1.67}, {"member": "cell 6, site 92", "HSE06, relaxed": -1.92}, {"member": "cell 7, site 117", "r²SCAN": -2.27, "HSE06": -2.27, "DD-PBE0": -2.83, "HISS": -2.67, "HSE06, relaxed": -2.34}, {"member": "cell 8, site 112", "note": "Its charges' forms lie 3.9 Å apart.", "r²SCAN": -2.65, "HSE06": -2.35, "DD-PBE0": -2.81, "HISS": -2.62, "HSE06, relaxed": -2.53}], "agreement": {"margin": 0.05, "all methods": {"on_each_member's_sign": {"agree": 6, "disagree": 0}, "on_each_pair's_order": {"agree": 11, "disagree": 1, "too_close_to_tell": 3}}, "r²SCAN against HSE06, relaxed": {"on_each_member's_sign": {"agree": 6, "disagree": 0}, "on_each_pair's_order": {"agree": 12, "disagree": 0, "too_close_to_tell": 3}, "mean_difference": -0.0433, "mean_absolute_difference_as_percent_of_the_mean_size": 3.7, "mean_absolute_difference_in_changes_between_members_as_percent_of_their_mean_size": 30.2}, "HSE06 against HSE06, relaxed": {"on_each_member's_sign": {"agree": 6, "disagree": 0}, "on_each_pair's_order": {"agree": 13, "disagree": 0, "too_close_to_tell": 2}, "mean_difference": 0.105, "mean_absolute_difference_as_percent_of_the_mean_size": 4.8, "mean_absolute_difference_in_changes_between_members_as_percent_of_their_mean_size": 13.4}, "DD-PBE0 against HSE06, relaxed": {"on_each_member's_sign": {"agree": 6, "disagree": 0}, "on_each_pair's_order": {"agree": 12, "disagree": 0, "too_close_to_tell": 3}, "mean_difference": -0.388, "mean_absolute_difference_as_percent_of_the_mean_size": 17.7, "mean_absolute_difference_in_changes_between_members_as_percent_of_their_mean_size": 28.5}, "HISS against HSE06, relaxed": {"on_each_member's_sign": {"agree": 6, "disagree": 0}, "on_each_pair's_order": {"agree": 12, "disagree": 0, "too_close_to_tell": 3}, "mean_difference": -0.173, "mean_absolute_difference_as_percent_of_the_mean_size": 7.9, "mean_absolute_difference_in_changes_between_members_as_percent_of_their_mean_size": 38.2}}}, {"quantity": "the level (+1/0) from the conduction edge, in eV", "methods_and_checks": ["Plane-wave PAW DFT in our DFT code, in periodic amorphous cells of about 72 metal atoms that a learned potential quenched and r²SCAN relaxed. r²SCAN found the structures, and the hybrids are single points there. DD-PBE0 has 1/ε∞ of exact exchange, and HISS is a double range-separated hybrid. Each site is an O that was chosen for having the largest share of its cell's highest filled level in r²SCAN. \"HSE06, relaxed\" is no single point, but has each structure converged again in HSE06. At each charge DFT relaxed starting structures about the site. Where a first round of those gave a form of the wanted sort, with an even number of electrons, a learned potential proposed more. The lowest form of that sort was taken, which needn't be the lowest in the cell. Where hops were searched, it then settled, step by step, into any lower minimum that it reaches with its charge kept, either over less than 0.2 eV or, if that minimum is no hop away, by a way no higher than its lowest hop. The film wasn't annealed about it. No atom comes or goes, and charge 0 is the perfect film. At +2 two O are bonded, as a peroxide. The first starts lay within about 3.5 Å of the chosen O, and were followed wherever they relaxed to. At +1 one hole is trapped, within 4.2 Å of the chosen O, and may lie on other atoms. A single hole counts as trapped if two atoms have at least 0.45 of its spin in r²SCAN, by Hirshfeld's moments. r²SCAN tends to spread a hole, and to distort the film too little about it. It may find none where a hybrid would, and the hybrids' single points may bind one too weakly. That, or a missed form, would make the correlation energy U too low. So a hole was also relaxed in HSE06 directly, with the metals pushed back from one O near the defect, and the spin set there. It began from r²SCAN's lowest minimum, or from the form with no hole, and r²SCAN's starts may include its result. In \"HSE06, relaxed\", levels and comparisons between sites take the lower of the two forms, unless that hole went over 4.2 Å away. Where it's over 0.1 eV the lower, those comparisons leave out the other methods' values that involve this charge, as a film's means always do. They leave out those values in every method where HSE06's hole didn't stay at the defect, and r²SCAN's lies over 0.2 eV above one that spread or went elsewhere. A formation energy has the Fermi level at the same method's conduction edge and has Kumagai and Oba's correction for a charge's images. A level (q/q′) is the Fermi level at which those charges' lowest forms tie. Unless they say otherwise, levels are counted from the same method's conduction edge in the perfect cell, with its atoms at rest, so a positive one is in the band. The valence edge is that cell's highest filled level, and a level under it means that the holes would rather be in the band. Two charges' forms may lie at different places, and what is calculated from both then includes the energy of that move. A site that has no such form, as one that traps nothing, has no value. At 30 sites of ten such defects in three compositions, r²SCAN's search was repeated with up to twice the starts and other random shakes. Of their 55 forms, 51 kept their energy within 0.05 eV. The other four differed by 0.3 to 0.5 eV (20 to 35% of r²SCAN's mean gap), two each way, so a search can miss a lower form. In cells four times as large, relaxed again in r²SCAN at the lower cutoff and with no new search, 55 formation energies moved by 0.13 eV, and 39 levels by 0.12 (root mean squares; both about 9% of that gap). Those of charged added O, of two holes and of two trapped electrons moved by up to 0.5. One lone hole spread further there. At the same structures, 16 r²SCAN levels differed in VASP by 0.04 eV, and 47 formation energies by 0.08 (root mean squares; 3 and 6% of that gap). From each method's conduction edge, 27 two-electron levels of added O, and of N, F or Cl in an O's place, lay on average 0.60 eV higher in r²SCAN than in the RPA with G₀W₀'s edge, and 0.42 higher in HSE06 (20 and 14% of G₀W₀'s gap). DD-PBE0's and HISS's differed from the RPA's by 2 and 4% of it (root mean squares). No energy or level of this defect in an amorphous film was compared with a measurement, so those and their trends with composition are unchecked. We found no sound measured energy of a peroxide of In, Ga or Zn. In crystals, the enthalpies of making Li₂O₂, SrO₂ and BaO₂ from their metals' oxides and O₂ were compared with measured ones, at 298 K and with r²SCAN's harmonic modes. HSE06's were too high by 0.29 eV for each added O (a root mean square; 49% of their size), which misses our bar of 0.2 eV, DD-PBE0's by 49%, HISS's by 41% and r²SCAN's by 27%. HSE06's changes between metals were off by 17% of the measured changes, within our bar of 50%. In crystalline β-Ga₂O₃ a spin resonance is put down to a hole that traps itself on one O, though that is disputed. r²SCAN's search found none there, which is a miss. HSE06's direct relaxation was added after that, and so doesn't count, but traps one, with its level 0.14 eV (3% of the gap) over the valence edge. HSE06's gap of amorphous InGaZnO₄ is 21% under measured ones, and DD-PBE0's and HISS's are 8 to 9% over."], "members": [{"member": "cell 1, site 138", "r²SCAN": -2.27, "HSE06": -2.94, "DD-PBE0": -3.6, "HISS": -3.57, "HSE06, relaxed": -2.85}, {"member": "cell 2, site 101", "r²SCAN": -1.81, "HSE06": -2.56, "DD-PBE0": -3.28, "HISS": -3.28, "HSE06, relaxed": -2.49}, {"member": "cell 3, site 84", "r²SCAN": -1.89, "HSE06": -2.55, "DD-PBE0": -3.23, "HISS": -3.25, "HSE06, relaxed": -2.51}, {"member": "cell 4, site 87", "HSE06, relaxed": -2.73}, {"member": "cell 5, site 141", "r²SCAN": -2.39, "HSE06": -2.93, "DD-PBE0": -3.55, "HISS": -3.49, "HSE06, relaxed": -2.89}, {"member": "cell 6, site 92", "HSE06, relaxed": -2.84}, {"member": "cell 7, site 117", "r²SCAN": -1.87, "HSE06": -2.45, "DD-PBE0": -3.05, "HISS": -2.95, "HSE06, relaxed": -2.46}, {"member": "cell 8, site 112", "r²SCAN": -2.26, "HSE06": -3.12, "DD-PBE0": -3.87, "HISS": -3.86, "HSE06, relaxed": -2.95}], "agreement": {"margin": 0.05, "all methods": {"on_each_member's_sign": {"agree": 6, "disagree": 0}, "on_each_pair's_order": {"agree": 9, "disagree": 3, "too_close_to_tell": 3}}, "r²SCAN against HSE06, relaxed": {"on_each_member's_sign": {"agree": 6, "disagree": 0}, "on_each_pair's_order": {"agree": 9, "disagree": 1, "too_close_to_tell": 5}, "mean_difference": 0.61, "mean_absolute_difference_as_percent_of_the_mean_size": 22.7, "mean_absolute_difference_in_changes_between_members_as_percent_of_their_mean_size": 32.1}, "HSE06 against HSE06, relaxed": {"on_each_member's_sign": {"agree": 6, "disagree": 0}, "on_each_pair's_order": {"agree": 11, "disagree": 0, "too_close_to_tell": 4}, "mean_difference": -0.0667, "mean_absolute_difference_as_percent_of_the_mean_size": 2.6, "mean_absolute_difference_in_changes_between_members_as_percent_of_their_mean_size": 27.1}, "DD-PBE0 against HSE06, relaxed": {"on_each_member's_sign": {"agree": 6, "disagree": 0}, "on_each_pair's_order": {"agree": 11, "disagree": 0, "too_close_to_tell": 4}, "mean_difference": -0.738, "mean_absolute_difference_as_percent_of_the_mean_size": 27.4, "mean_absolute_difference_in_changes_between_members_as_percent_of_their_mean_size": 51.9}, "HISS against HSE06, relaxed": {"on_each_member's_sign": {"agree": 6, "disagree": 0}, "on_each_pair's_order": {"agree": 11, "disagree": 0, "too_close_to_tell": 4}, "mean_difference": -0.708, "mean_absolute_difference_as_percent_of_the_mean_size": 26.3, "mean_absolute_difference_in_changes_between_members_as_percent_of_their_mean_size": 67.4}}}, {"quantity": "the level (+2/0) over the valence edge, in eV", "methods_and_checks": ["Plane-wave PAW DFT in our DFT code, in periodic amorphous cells of about 72 metal atoms that a learned potential quenched and r²SCAN relaxed. r²SCAN found the structures, and the hybrids are single points there. DD-PBE0 has 1/ε∞ of exact exchange, and HISS is a double range-separated hybrid. Each site is an O that was chosen for having the largest share of its cell's highest filled level in r²SCAN. \"HSE06, relaxed\" is no single point, but has each structure converged again in HSE06. At each charge DFT relaxed starting structures about the site. Where a first round of those gave a form of the wanted sort, with an even number of electrons, a learned potential proposed more. The lowest form of that sort was taken, which needn't be the lowest in the cell. Where hops were searched, it then settled, step by step, into any lower minimum that it reaches with its charge kept, either over less than 0.2 eV or, if that minimum is no hop away, by a way no higher than its lowest hop. The film wasn't annealed about it. No atom comes or goes, and charge 0 is the perfect film. At +2 two O are bonded, as a peroxide. The first starts lay within about 3.5 Å of the chosen O, and were followed wherever they relaxed to. At +1 one hole is trapped, within 4.2 Å of the chosen O, and may lie on other atoms. A single hole counts as trapped if two atoms have at least 0.45 of its spin in r²SCAN, by Hirshfeld's moments. r²SCAN tends to spread a hole, and to distort the film too little about it. It may find none where a hybrid would, and the hybrids' single points may bind one too weakly. That, or a missed form, would make the correlation energy U too low. So a hole was also relaxed in HSE06 directly, with the metals pushed back from one O near the defect, and the spin set there. It began from r²SCAN's lowest minimum, or from the form with no hole, and r²SCAN's starts may include its result. In \"HSE06, relaxed\", levels and comparisons between sites take the lower of the two forms, unless that hole went over 4.2 Å away. Where it's over 0.1 eV the lower, those comparisons leave out the other methods' values that involve this charge, as a film's means always do. They leave out those values in every method where HSE06's hole didn't stay at the defect, and r²SCAN's lies over 0.2 eV above one that spread or went elsewhere. A formation energy has the Fermi level at the same method's conduction edge and has Kumagai and Oba's correction for a charge's images. A level (q/q′) is the Fermi level at which those charges' lowest forms tie. Unless they say otherwise, levels are counted from the same method's conduction edge in the perfect cell, with its atoms at rest, so a positive one is in the band. The valence edge is that cell's highest filled level, and a level under it means that the holes would rather be in the band. Two charges' forms may lie at different places, and what is calculated from both then includes the energy of that move. A site that has no such form, as one that traps nothing, has no value. At 30 sites of ten such defects in three compositions, r²SCAN's search was repeated with up to twice the starts and other random shakes. Of their 55 forms, 51 kept their energy within 0.05 eV. The other four differed by 0.3 to 0.5 eV (20 to 35% of r²SCAN's mean gap), two each way, so a search can miss a lower form. In cells four times as large, relaxed again in r²SCAN at the lower cutoff and with no new search, 55 formation energies moved by 0.13 eV, and 39 levels by 0.12 (root mean squares; both about 9% of that gap). Those of charged added O, of two holes and of two trapped electrons moved by up to 0.5. One lone hole spread further there. At the same structures, 16 r²SCAN levels differed in VASP by 0.04 eV, and 47 formation energies by 0.08 (root mean squares; 3 and 6% of that gap). From each method's conduction edge, 27 two-electron levels of added O, and of N, F or Cl in an O's place, lay on average 0.60 eV higher in r²SCAN than in the RPA with G₀W₀'s edge, and 0.42 higher in HSE06 (20 and 14% of G₀W₀'s gap). DD-PBE0's and HISS's differed from the RPA's by 2 and 4% of it (root mean squares). No energy or level of this defect in an amorphous film was compared with a measurement, so those and their trends with composition are unchecked. We found no sound measured energy of a peroxide of In, Ga or Zn. In crystals, the enthalpies of making Li₂O₂, SrO₂ and BaO₂ from their metals' oxides and O₂ were compared with measured ones, at 298 K and with r²SCAN's harmonic modes. HSE06's were too high by 0.29 eV for each added O (a root mean square; 49% of their size), which misses our bar of 0.2 eV, DD-PBE0's by 49%, HISS's by 41% and r²SCAN's by 27%. HSE06's changes between metals were off by 17% of the measured changes, within our bar of 50%. In crystalline β-Ga₂O₃ a spin resonance is put down to a hole that traps itself on one O, though that is disputed. r²SCAN's search found none there, which is a miss. HSE06's direct relaxation was added after that, and so doesn't count, but traps one, with its level 0.14 eV (3% of the gap) over the valence edge. HSE06's gap of amorphous InGaZnO₄ is 21% under measured ones, and DD-PBE0's and HISS's are 8 to 9% over."], "members": [{"member": "cell 1, site 138", "r²SCAN": -0.2, "HSE06": 0.76, "DD-PBE0": 1.53, "HISS": 1.27, "HSE06, relaxed": 0.78}, {"member": "cell 2, site 101", "r²SCAN": -0.44, "HSE06": 0.5, "DD-PBE0": 1.27, "HISS": 1.04, "HSE06, relaxed": 0.53}, {"member": "cell 3, site 84", "r²SCAN": -0.5, "HSE06": 0.44, "DD-PBE0": 1.2, "HISS": 0.91, "HSE06, relaxed": 0.49}, {"member": "cell 4, site 87", "r²SCAN": -0.13, "HSE06": 0.81, "DD-PBE0": 1.54, "HISS": 1.2, "HSE06, relaxed": 0.86}, {"member": "cell 5, site 141", "r²SCAN": 0.03, "HSE06": 1.0, "DD-PBE0": 1.78, "HISS": 1.54, "HSE06, relaxed": 1.01}, {"member": "cell 6, site 92", "r²SCAN": -0.04, "HSE06": 0.9, "DD-PBE0": 1.63, "HISS": 1.29, "HSE06, relaxed": 0.93}, {"member": "cell 7, site 117", "r²SCAN": -0.41, "HSE06": 0.53, "DD-PBE0": 1.3, "HISS": 0.98, "HSE06, relaxed": 0.43}, {"member": "cell 8, site 112", "r²SCAN": -0.4, "HSE06": 0.57, "DD-PBE0": 1.31, "HISS": 1.01, "HSE06, relaxed": 0.6}], "agreement": {"margin": 0.05, "all methods": {"on_each_member's_sign": {"agree": 0, "disagree": 6, "too_close_to_tell": 2}, "on_each_pair's_order": {"agree": 21, "disagree": 2, "too_close_to_tell": 5}}, "HSE06 against r²SCAN": {"on_each_member's_sign": {"agree": 0, "disagree": 6, "too_close_to_tell": 2}, "on_each_pair's_order": {"agree": 24, "disagree": 0, "too_close_to_tell": 4}, "mean_difference": 0.95, "mean_absolute_difference_as_percent_of_the_mean_size": 353.5, "mean_absolute_difference_in_changes_between_members_as_percent_of_their_mean_size": 6.2}, "DD-PBE0 against r²SCAN": {"on_each_member's_sign": {"agree": 0, "disagree": 6, "too_close_to_tell": 2}, "on_each_pair's_order": {"agree": 24, "disagree": 0, "too_close_to_tell": 4}, "mean_difference": 1.71, "mean_absolute_difference_as_percent_of_the_mean_size": 634.9, "mean_absolute_difference_in_changes_between_members_as_percent_of_their_mean_size": 13.2}, "HISS against r²SCAN": {"on_each_member's_sign": {"agree": 0, "disagree": 6, "too_close_to_tell": 2}, "on_each_pair's_order": {"agree": 23, "disagree": 1, "too_close_to_tell": 4}, "mean_difference": 1.42, "mean_absolute_difference_as_percent_of_the_mean_size": 527.0, "mean_absolute_difference_in_changes_between_members_as_percent_of_their_mean_size": 33.3}, "HSE06, relaxed against r²SCAN": {"on_each_member's_sign": {"agree": 0, "disagree": 6, "too_close_to_tell": 2}, "on_each_pair's_order": {"agree": 23, "disagree": 1, "too_close_to_tell": 4}, "mean_difference": 0.965, "mean_absolute_difference_as_percent_of_the_mean_size": 359.1, "mean_absolute_difference_in_changes_between_members_as_percent_of_their_mean_size": 19.0}}}, {"quantity": "the level (+2/+1) over the valence edge, in eV", "methods_and_checks": ["Plane-wave PAW DFT in our DFT code, in periodic amorphous cells of about 72 metal atoms that a learned potential quenched and r²SCAN relaxed. r²SCAN found the structures, and the hybrids are single points there. DD-PBE0 has 1/ε∞ of exact exchange, and HISS is a double range-separated hybrid. Each site is an O that was chosen for having the largest share of its cell's highest filled level in r²SCAN. \"HSE06, relaxed\" is no single point, but has each structure converged again in HSE06. At each charge DFT relaxed starting structures about the site. Where a first round of those gave a form of the wanted sort, with an even number of electrons, a learned potential proposed more. The lowest form of that sort was taken, which needn't be the lowest in the cell. Where hops were searched, it then settled, step by step, into any lower minimum that it reaches with its charge kept, either over less than 0.2 eV or, if that minimum is no hop away, by a way no higher than its lowest hop. The film wasn't annealed about it. No atom comes or goes, and charge 0 is the perfect film. At +2 two O are bonded, as a peroxide. The first starts lay within about 3.5 Å of the chosen O, and were followed wherever they relaxed to. At +1 one hole is trapped, within 4.2 Å of the chosen O, and may lie on other atoms. A single hole counts as trapped if two atoms have at least 0.45 of its spin in r²SCAN, by Hirshfeld's moments. r²SCAN tends to spread a hole, and to distort the film too little about it. It may find none where a hybrid would, and the hybrids' single points may bind one too weakly. That, or a missed form, would make the correlation energy U too low. So a hole was also relaxed in HSE06 directly, with the metals pushed back from one O near the defect, and the spin set there. It began from r²SCAN's lowest minimum, or from the form with no hole, and r²SCAN's starts may include its result. In \"HSE06, relaxed\", levels and comparisons between sites take the lower of the two forms, unless that hole went over 4.2 Å away. Where it's over 0.1 eV the lower, those comparisons leave out the other methods' values that involve this charge, as a film's means always do. They leave out those values in every method where HSE06's hole didn't stay at the defect, and r²SCAN's lies over 0.2 eV above one that spread or went elsewhere. A formation energy has the Fermi level at the same method's conduction edge and has Kumagai and Oba's correction for a charge's images. A level (q/q′) is the Fermi level at which those charges' lowest forms tie. Unless they say otherwise, levels are counted from the same method's conduction edge in the perfect cell, with its atoms at rest, so a positive one is in the band. The valence edge is that cell's highest filled level, and a level under it means that the holes would rather be in the band. Two charges' forms may lie at different places, and what is calculated from both then includes the energy of that move. A site that has no such form, as one that traps nothing, has no value. At 30 sites of ten such defects in three compositions, r²SCAN's search was repeated with up to twice the starts and other random shakes. Of their 55 forms, 51 kept their energy within 0.05 eV. The other four differed by 0.3 to 0.5 eV (20 to 35% of r²SCAN's mean gap), two each way, so a search can miss a lower form. In cells four times as large, relaxed again in r²SCAN at the lower cutoff and with no new search, 55 formation energies moved by 0.13 eV, and 39 levels by 0.12 (root mean squares; both about 9% of that gap). Those of charged added O, of two holes and of two trapped electrons moved by up to 0.5. One lone hole spread further there. At the same structures, 16 r²SCAN levels differed in VASP by 0.04 eV, and 47 formation energies by 0.08 (root mean squares; 3 and 6% of that gap). From each method's conduction edge, 27 two-electron levels of added O, and of N, F or Cl in an O's place, lay on average 0.60 eV higher in r²SCAN than in the RPA with G₀W₀'s edge, and 0.42 higher in HSE06 (20 and 14% of G₀W₀'s gap). DD-PBE0's and HISS's differed from the RPA's by 2 and 4% of it (root mean squares). No energy or level of this defect in an amorphous film was compared with a measurement, so those and their trends with composition are unchecked. We found no sound measured energy of a peroxide of In, Ga or Zn. In crystals, the enthalpies of making Li₂O₂, SrO₂ and BaO₂ from their metals' oxides and O₂ were compared with measured ones, at 298 K and with r²SCAN's harmonic modes. HSE06's were too high by 0.29 eV for each added O (a root mean square; 49% of their size), which misses our bar of 0.2 eV, DD-PBE0's by 49%, HISS's by 41% and r²SCAN's by 27%. HSE06's changes between metals were off by 17% of the measured changes, within our bar of 50%. In crystalline β-Ga₂O₃ a spin resonance is put down to a hole that traps itself on one O, though that is disputed. r²SCAN's search found none there, which is a miss. HSE06's direct relaxation was added after that, and so doesn't count, but traps one, with its level 0.14 eV (3% of the gap) over the valence edge. HSE06's gap of amorphous InGaZnO₄ is 21% under measured ones, and DD-PBE0's and HISS's are 8 to 9% over."], "members": [{"member": "cell 1, site 138", "r²SCAN": -0.23, "HSE06": 1.15, "DD-PBE0": 2.01, "HISS": 1.86, "HSE06, relaxed": 1.07}, {"member": "cell 2, site 101", "note": "Its charges' forms lie 3.7 Å apart.", "r²SCAN": -0.62, "HSE06": 0.82, "DD-PBE0": 1.74, "HISS": 1.65, "HSE06, relaxed": 0.76}, {"member": "cell 3, site 84", "r²SCAN": -0.74, "HSE06": 0.61, "DD-PBE0": 1.46, "HISS": 1.26, "HSE06, relaxed": 0.59}, {"member": "cell 4, site 87", "note": "Its charges' forms lie 3.6 Å apart.", "HSE06, relaxed": 1.22}, {"member": "cell 5, site 141", "r²SCAN": 0.41, "HSE06": 1.67, "DD-PBE0": 2.49, "HISS": 2.33, "HSE06, relaxed": 1.62}, {"member": "cell 6, site 92", "HSE06, relaxed": 1.38}, {"member": "cell 7, site 117", "r²SCAN": -0.62, "HSE06": 0.63, "DD-PBE0": 1.41, "HISS": 1.12, "HSE06, relaxed": 0.49}, {"member": "cell 8, site 112", "note": "Its charges' forms lie 3.9 Å apart.", "r²SCAN": -0.6, "HSE06": 0.96, "DD-PBE0": 1.84, "HISS": 1.62, "HSE06, relaxed": 0.8}], "agreement": {"margin": 0.05, "all methods": {"on_each_member's_sign": {"agree": 1, "disagree": 5}, "on_each_pair's_order": {"agree": 11, "disagree": 1, "too_close_to_tell": 3}}, "r²SCAN against HSE06, relaxed": {"on_each_member's_sign": {"agree": 1, "disagree": 5}, "on_each_pair's_order": {"agree": 11, "disagree": 1, "too_close_to_tell": 3}, "mean_difference": -1.29, "mean_absolute_difference_as_percent_of_the_mean_size": 145.0, "mean_absolute_difference_in_changes_between_members_as_percent_of_their_mean_size": 27.9}, "HSE06 against HSE06, relaxed": {"on_each_member's_sign": {"agree": 6, "disagree": 0}, "on_each_pair's_order": {"agree": 13, "disagree": 0, "too_close_to_tell": 2}, "mean_difference": 0.085, "mean_absolute_difference_as_percent_of_the_mean_size": 9.6, "mean_absolute_difference_in_changes_between_members_as_percent_of_their_mean_size": 13.9}, "DD-PBE0 against HSE06, relaxed": {"on_each_member's_sign": {"agree": 6, "disagree": 0}, "on_each_pair's_order": {"agree": 13, "disagree": 0, "too_close_to_tell": 2}, "mean_difference": 0.937, "mean_absolute_difference_as_percent_of_the_mean_size": 105.4, "mean_absolute_difference_in_changes_between_members_as_percent_of_their_mean_size": 16.8}, "HISS against HSE06, relaxed": {"on_each_member's_sign": {"agree": 6, "disagree": 0}, "on_each_pair's_order": {"agree": 14, "disagree": 0, "too_close_to_tell": 1}, "mean_difference": 0.752, "mean_absolute_difference_as_percent_of_the_mean_size": 84.6, "mean_absolute_difference_in_changes_between_members_as_percent_of_their_mean_size": 25.7}}}, {"quantity": "the level (+1/0) over the valence edge, in eV", "methods_and_checks": ["Plane-wave PAW DFT in our DFT code, in periodic amorphous cells of about 72 metal atoms that a learned potential quenched and r²SCAN relaxed. r²SCAN found the structures, and the hybrids are single points there. DD-PBE0 has 1/ε∞ of exact exchange, and HISS is a double range-separated hybrid. Each site is an O that was chosen for having the largest share of its cell's highest filled level in r²SCAN. \"HSE06, relaxed\" is no single point, but has each structure converged again in HSE06. At each charge DFT relaxed starting structures about the site. Where a first round of those gave a form of the wanted sort, with an even number of electrons, a learned potential proposed more. The lowest form of that sort was taken, which needn't be the lowest in the cell. Where hops were searched, it then settled, step by step, into any lower minimum that it reaches with its charge kept, either over less than 0.2 eV or, if that minimum is no hop away, by a way no higher than its lowest hop. The film wasn't annealed about it. No atom comes or goes, and charge 0 is the perfect film. At +2 two O are bonded, as a peroxide. The first starts lay within about 3.5 Å of the chosen O, and were followed wherever they relaxed to. At +1 one hole is trapped, within 4.2 Å of the chosen O, and may lie on other atoms. A single hole counts as trapped if two atoms have at least 0.45 of its spin in r²SCAN, by Hirshfeld's moments. r²SCAN tends to spread a hole, and to distort the film too little about it. It may find none where a hybrid would, and the hybrids' single points may bind one too weakly. That, or a missed form, would make the correlation energy U too low. So a hole was also relaxed in HSE06 directly, with the metals pushed back from one O near the defect, and the spin set there. It began from r²SCAN's lowest minimum, or from the form with no hole, and r²SCAN's starts may include its result. In \"HSE06, relaxed\", levels and comparisons between sites take the lower of the two forms, unless that hole went over 4.2 Å away. Where it's over 0.1 eV the lower, those comparisons leave out the other methods' values that involve this charge, as a film's means always do. They leave out those values in every method where HSE06's hole didn't stay at the defect, and r²SCAN's lies over 0.2 eV above one that spread or went elsewhere. A formation energy has the Fermi level at the same method's conduction edge and has Kumagai and Oba's correction for a charge's images. A level (q/q′) is the Fermi level at which those charges' lowest forms tie. Unless they say otherwise, levels are counted from the same method's conduction edge in the perfect cell, with its atoms at rest, so a positive one is in the band. The valence edge is that cell's highest filled level, and a level under it means that the holes would rather be in the band. Two charges' forms may lie at different places, and what is calculated from both then includes the energy of that move. A site that has no such form, as one that traps nothing, has no value. At 30 sites of ten such defects in three compositions, r²SCAN's search was repeated with up to twice the starts and other random shakes. Of their 55 forms, 51 kept their energy within 0.05 eV. The other four differed by 0.3 to 0.5 eV (20 to 35% of r²SCAN's mean gap), two each way, so a search can miss a lower form. In cells four times as large, relaxed again in r²SCAN at the lower cutoff and with no new search, 55 formation energies moved by 0.13 eV, and 39 levels by 0.12 (root mean squares; both about 9% of that gap). Those of charged added O, of two holes and of two trapped electrons moved by up to 0.5. One lone hole spread further there. At the same structures, 16 r²SCAN levels differed in VASP by 0.04 eV, and 47 formation energies by 0.08 (root mean squares; 3 and 6% of that gap). From each method's conduction edge, 27 two-electron levels of added O, and of N, F or Cl in an O's place, lay on average 0.60 eV higher in r²SCAN than in the RPA with G₀W₀'s edge, and 0.42 higher in HSE06 (20 and 14% of G₀W₀'s gap). DD-PBE0's and HISS's differed from the RPA's by 2 and 4% of it (root mean squares). No energy or level of this defect in an amorphous film was compared with a measurement, so those and their trends with composition are unchecked. We found no sound measured energy of a peroxide of In, Ga or Zn. In crystals, the enthalpies of making Li₂O₂, SrO₂ and BaO₂ from their metals' oxides and O₂ were compared with measured ones, at 298 K and with r²SCAN's harmonic modes. HSE06's were too high by 0.29 eV for each added O (a root mean square; 49% of their size), which misses our bar of 0.2 eV, DD-PBE0's by 49%, HISS's by 41% and r²SCAN's by 27%. HSE06's changes between metals were off by 17% of the measured changes, within our bar of 50%. In crystalline β-Ga₂O₃ a spin resonance is put down to a hole that traps itself on one O, though that is disputed. r²SCAN's search found none there, which is a miss. HSE06's direct relaxation was added after that, and so doesn't count, but traps one, with its level 0.14 eV (3% of the gap) over the valence edge. HSE06's gap of amorphous InGaZnO₄ is 21% under measured ones, and DD-PBE0's and HISS's are 8 to 9% over."], "members": [{"member": "cell 1, site 138", "r²SCAN": -0.17, "HSE06": 0.36, "DD-PBE0": 1.05, "HISS": 0.69, "HSE06, relaxed": 0.49}, {"member": "cell 2, site 101", "r²SCAN": -0.26, "HSE06": 0.18, "DD-PBE0": 0.8, "HISS": 0.42, "HSE06, relaxed": 0.3}, {"member": "cell 3, site 84", "r²SCAN": -0.26, "HSE06": 0.28, "DD-PBE0": 0.95, "HISS": 0.55, "HSE06, relaxed": 0.39}, {"member": "cell 4, site 87", "HSE06, relaxed": 0.5}, {"member": "cell 5, site 141", "r²SCAN": -0.35, "HSE06": 0.34, "DD-PBE0": 1.07, "HISS": 0.74, "HSE06, relaxed": 0.4}, {"member": "cell 6, site 92", "HSE06, relaxed": 0.47}, {"member": "cell 7, site 117", "r²SCAN": -0.21, "HSE06": 0.44, "DD-PBE0": 1.19, "HISS": 0.84, "HSE06, relaxed": 0.37}, {"member": "cell 8, site 112", "r²SCAN": -0.2, "HSE06": 0.18, "DD-PBE0": 0.79, "HISS": 0.39, "HSE06, relaxed": 0.39}], "agreement": {"margin": 0.05, "all methods": {"on_each_member's_sign": {"agree": 0, "disagree": 6}, "on_each_pair's_order": {"agree": 2, "disagree": 5, "too_close_to_tell": 8}}, "r²SCAN against HSE06, relaxed": {"on_each_member's_sign": {"agree": 0, "disagree": 6}, "on_each_pair's_order": {"agree": 4, "disagree": 1, "too_close_to_tell": 10}, "mean_difference": -0.632, "mean_absolute_difference_as_percent_of_the_mean_size": 162.0, "mean_absolute_difference_in_changes_between_members_as_percent_of_their_mean_size": 120.2}, "HSE06 against HSE06, relaxed": {"on_each_member's_sign": {"agree": 6, "disagree": 0}, "on_each_pair's_order": {"agree": 6, "disagree": 1, "too_close_to_tell": 8}, "mean_difference": -0.0933, "mean_absolute_difference_as_percent_of_the_mean_size": 29.9, "mean_absolute_difference_in_changes_between_members_as_percent_of_their_mean_size": 155.8}, "DD-PBE0 against HSE06, relaxed": {"on_each_member's_sign": {"agree": 6, "disagree": 0}, "on_each_pair's_order": {"agree": 6, "disagree": 1, "too_close_to_tell": 8}, "mean_difference": 0.585, "mean_absolute_difference_as_percent_of_the_mean_size": 150.0, "mean_absolute_difference_in_changes_between_members_as_percent_of_their_mean_size": 251.0}, "HISS against HSE06, relaxed": {"on_each_member's_sign": {"agree": 6, "disagree": 0}, "on_each_pair's_order": {"agree": 6, "disagree": 1, "too_close_to_tell": 8}, "mean_difference": 0.215, "mean_absolute_difference_as_percent_of_the_mean_size": 55.1, "mean_absolute_difference_in_changes_between_members_as_percent_of_their_mean_size": 293.3}}}, {"quantity": "the correlation energy U, which is the second electron's level less the first's, in eV", "methods_and_checks": ["Plane-wave PAW DFT in our DFT code, in periodic amorphous cells of about 72 metal atoms that a learned potential quenched and r²SCAN relaxed. r²SCAN found the structures, and the hybrids are single points there. DD-PBE0 has 1/ε∞ of exact exchange, and HISS is a double range-separated hybrid. Each site is an O that was chosen for having the largest share of its cell's highest filled level in r²SCAN. \"HSE06, relaxed\" is no single point, but has each structure converged again in HSE06. At each charge DFT relaxed starting structures about the site. Where a first round of those gave a form of the wanted sort, with an even number of electrons, a learned potential proposed more. The lowest form of that sort was taken, which needn't be the lowest in the cell. Where hops were searched, it then settled, step by step, into any lower minimum that it reaches with its charge kept, either over less than 0.2 eV or, if that minimum is no hop away, by a way no higher than its lowest hop. The film wasn't annealed about it. No atom comes or goes, and charge 0 is the perfect film. At +2 two O are bonded, as a peroxide. The first starts lay within about 3.5 Å of the chosen O, and were followed wherever they relaxed to. At +1 one hole is trapped, within 4.2 Å of the chosen O, and may lie on other atoms. A single hole counts as trapped if two atoms have at least 0.45 of its spin in r²SCAN, by Hirshfeld's moments. r²SCAN tends to spread a hole, and to distort the film too little about it. It may find none where a hybrid would, and the hybrids' single points may bind one too weakly. That, or a missed form, would make the correlation energy U too low. So a hole was also relaxed in HSE06 directly, with the metals pushed back from one O near the defect, and the spin set there. It began from r²SCAN's lowest minimum, or from the form with no hole, and r²SCAN's starts may include its result. In \"HSE06, relaxed\", levels and comparisons between sites take the lower of the two forms, unless that hole went over 4.2 Å away. Where it's over 0.1 eV the lower, those comparisons leave out the other methods' values that involve this charge, as a film's means always do. They leave out those values in every method where HSE06's hole didn't stay at the defect, and r²SCAN's lies over 0.2 eV above one that spread or went elsewhere. A formation energy has the Fermi level at the same method's conduction edge and has Kumagai and Oba's correction for a charge's images. A level (q/q′) is the Fermi level at which those charges' lowest forms tie. Unless they say otherwise, levels are counted from the same method's conduction edge in the perfect cell, with its atoms at rest, so a positive one is in the band. The valence edge is that cell's highest filled level, and a level under it means that the holes would rather be in the band. Two charges' forms may lie at different places, and what is calculated from both then includes the energy of that move. A site that has no such form, as one that traps nothing, has no value. At 30 sites of ten such defects in three compositions, r²SCAN's search was repeated with up to twice the starts and other random shakes. Of their 55 forms, 51 kept their energy within 0.05 eV. The other four differed by 0.3 to 0.5 eV (20 to 35% of r²SCAN's mean gap), two each way, so a search can miss a lower form. In cells four times as large, relaxed again in r²SCAN at the lower cutoff and with no new search, 55 formation energies moved by 0.13 eV, and 39 levels by 0.12 (root mean squares; both about 9% of that gap). Those of charged added O, of two holes and of two trapped electrons moved by up to 0.5. One lone hole spread further there. At the same structures, 16 r²SCAN levels differed in VASP by 0.04 eV, and 47 formation energies by 0.08 (root mean squares; 3 and 6% of that gap). From each method's conduction edge, 27 two-electron levels of added O, and of N, F or Cl in an O's place, lay on average 0.60 eV higher in r²SCAN than in the RPA with G₀W₀'s edge, and 0.42 higher in HSE06 (20 and 14% of G₀W₀'s gap). DD-PBE0's and HISS's differed from the RPA's by 2 and 4% of it (root mean squares). No energy or level of this defect in an amorphous film was compared with a measurement, so those and their trends with composition are unchecked. We found no sound measured energy of a peroxide of In, Ga or Zn. In crystals, the enthalpies of making Li₂O₂, SrO₂ and BaO₂ from their metals' oxides and O₂ were compared with measured ones, at 298 K and with r²SCAN's harmonic modes. HSE06's were too high by 0.29 eV for each added O (a root mean square; 49% of their size), which misses our bar of 0.2 eV, DD-PBE0's by 49%, HISS's by 41% and r²SCAN's by 27%. HSE06's changes between metals were off by 17% of the measured changes, within our bar of 50%. In crystalline β-Ga₂O₃ a spin resonance is put down to a hole that traps itself on one O, though that is disputed. r²SCAN's search found none there, which is a miss. HSE06's direct relaxation was added after that, and so doesn't count, but traps one, with its level 0.14 eV (3% of the gap) over the valence edge. HSE06's gap of amorphous InGaZnO₄ is 21% under measured ones, and DD-PBE0's and HISS's are 8 to 9% over."], "members": [{"member": "cell 1, site 138", "r²SCAN": 0.05, "HSE06": -0.78, "DD-PBE0": -0.96, "HISS": -1.16, "HSE06, relaxed": -0.57}, {"member": "cell 2, site 101", "note": "Its charges' forms lie 3.7 Å apart.", "r²SCAN": 0.36, "HSE06": -0.65, "DD-PBE0": -0.94, "HISS": -1.23, "HSE06, relaxed": -0.46}, {"member": "cell 3, site 84", "r²SCAN": 0.48, "HSE06": -0.33, "DD-PBE0": -0.51, "HISS": -0.71, "HSE06, relaxed": -0.2}, {"member": "cell 4, site 87", "note": "Its charges' forms lie 3.6 Å apart.", "HSE06, relaxed": -0.71}, {"member": "cell 5, site 141", "r²SCAN": -0.76, "HSE06": -1.33, "DD-PBE0": -1.42, "HISS": -1.59, "HSE06, relaxed": -1.22}, {"member": "cell 6, site 92", "HSE06, relaxed": -0.92}, {"member": "cell 7, site 117", "r²SCAN": 0.4, "HSE06": -0.18, "DD-PBE0": -0.22, "HISS": -0.28, "HSE06, relaxed": -0.11}, {"member": "cell 8, site 112", "note": "Its charges' forms lie 3.9 Å apart.", "r²SCAN": 0.4, "HSE06": -0.78, "DD-PBE0": -1.05, "HISS": -1.23, "HSE06, relaxed": -0.41}], "agreement": {"margin": 0.05, "all methods": {"on_each_member's_sign": {"agree": 1, "disagree": 4, "too_close_to_tell": 1}, "on_each_pair's_order": {"agree": 9, "disagree": 3, "too_close_to_tell": 3}}, "r²SCAN against HSE06, relaxed": {"on_each_member's_sign": {"agree": 1, "disagree": 4, "too_close_to_tell": 1}, "on_each_pair's_order": {"agree": 11, "disagree": 1, "too_close_to_tell": 3}, "mean_difference": 0.65, "mean_absolute_difference_as_percent_of_the_mean_size": 131.3, "mean_absolute_difference_in_changes_between_members_as_percent_of_their_mean_size": 41.1}, "HSE06 against HSE06, relaxed": {"on_each_member's_sign": {"agree": 6, "disagree": 0}, "on_each_pair's_order": {"agree": 13, "disagree": 0, "too_close_to_tell": 2}, "mean_difference": -0.18, "mean_absolute_difference_as_percent_of_the_mean_size": 36.4, "mean_absolute_difference_in_changes_between_members_as_percent_of_their_mean_size": 27.7}, "DD-PBE0 against HSE06, relaxed": {"on_each_member's_sign": {"agree": 6, "disagree": 0}, "on_each_pair's_order": {"agree": 12, "disagree": 1, "too_close_to_tell": 2}, "mean_difference": -0.355, "mean_absolute_difference_as_percent_of_the_mean_size": 71.7, "mean_absolute_difference_in_changes_between_members_as_percent_of_their_mean_size": 53.2}, "HISS against HSE06, relaxed": {"on_each_member's_sign": {"agree": 6, "disagree": 0}, "on_each_pair's_order": {"agree": 12, "disagree": 2, "too_close_to_tell": 1}, "mean_difference": -0.538, "mean_absolute_difference_as_percent_of_the_mean_size": 108.8, "mean_absolute_difference_in_changes_between_members_as_percent_of_their_mean_size": 67.5}}}, {"quantity": "the formation energy at charge +2, in eV", "methods_and_checks": ["Plane-wave PAW DFT in our DFT code, in periodic amorphous cells of about 72 metal atoms that a learned potential quenched and r²SCAN relaxed. r²SCAN found the structures, and the hybrids are single points there. DD-PBE0 has 1/ε∞ of exact exchange, and HISS is a double range-separated hybrid. Each site is an O that was chosen for having the largest share of its cell's highest filled level in r²SCAN. \"HSE06, relaxed\" is no single point, but has each structure converged again in HSE06. At each charge DFT relaxed starting structures about the site. Where a first round of those gave a form of the wanted sort, with an even number of electrons, a learned potential proposed more. The lowest form of that sort was taken, which needn't be the lowest in the cell. Where hops were searched, it then settled, step by step, into any lower minimum that it reaches with its charge kept, either over less than 0.2 eV or, if that minimum is no hop away, by a way no higher than its lowest hop. The film wasn't annealed about it. No atom comes or goes, and charge 0 is the perfect film. At +2 two O are bonded, as a peroxide. The first starts lay within about 3.5 Å of the chosen O, and were followed wherever they relaxed to. At +1 one hole is trapped, within 4.2 Å of the chosen O, and may lie on other atoms. A single hole counts as trapped if two atoms have at least 0.45 of its spin in r²SCAN, by Hirshfeld's moments. r²SCAN tends to spread a hole, and to distort the film too little about it. It may find none where a hybrid would, and the hybrids' single points may bind one too weakly. That, or a missed form, would make the correlation energy U too low. So a hole was also relaxed in HSE06 directly, with the metals pushed back from one O near the defect, and the spin set there. It began from r²SCAN's lowest minimum, or from the form with no hole, and r²SCAN's starts may include its result. In \"HSE06, relaxed\", levels and comparisons between sites take the lower of the two forms, unless that hole went over 4.2 Å away. Where it's over 0.1 eV the lower, those comparisons leave out the other methods' values that involve this charge, as a film's means always do. They leave out those values in every method where HSE06's hole didn't stay at the defect, and r²SCAN's lies over 0.2 eV above one that spread or went elsewhere. A formation energy has the Fermi level at the same method's conduction edge and has Kumagai and Oba's correction for a charge's images. A level (q/q′) is the Fermi level at which those charges' lowest forms tie. Unless they say otherwise, levels are counted from the same method's conduction edge in the perfect cell, with its atoms at rest, so a positive one is in the band. The valence edge is that cell's highest filled level, and a level under it means that the holes would rather be in the band. Two charges' forms may lie at different places, and what is calculated from both then includes the energy of that move. A site that has no such form, as one that traps nothing, has no value. At 30 sites of ten such defects in three compositions, r²SCAN's search was repeated with up to twice the starts and other random shakes. Of their 55 forms, 51 kept their energy within 0.05 eV. The other four differed by 0.3 to 0.5 eV (20 to 35% of r²SCAN's mean gap), two each way, so a search can miss a lower form. In cells four times as large, relaxed again in r²SCAN at the lower cutoff and with no new search, 55 formation energies moved by 0.13 eV, and 39 levels by 0.12 (root mean squares; both about 9% of that gap). Those of charged added O, of two holes and of two trapped electrons moved by up to 0.5. One lone hole spread further there. At the same structures, 16 r²SCAN levels differed in VASP by 0.04 eV, and 47 formation energies by 0.08 (root mean squares; 3 and 6% of that gap). From each method's conduction edge, 27 two-electron levels of added O, and of N, F or Cl in an O's place, lay on average 0.60 eV higher in r²SCAN than in the RPA with G₀W₀'s edge, and 0.42 higher in HSE06 (20 and 14% of G₀W₀'s gap). DD-PBE0's and HISS's differed from the RPA's by 2 and 4% of it (root mean squares). No energy or level of this defect in an amorphous film was compared with a measurement, so those and their trends with composition are unchecked. We found no sound measured energy of a peroxide of In, Ga or Zn. In crystals, the enthalpies of making Li₂O₂, SrO₂ and BaO₂ from their metals' oxides and O₂ were compared with measured ones, at 298 K and with r²SCAN's harmonic modes. HSE06's were too high by 0.29 eV for each added O (a root mean square; 49% of their size), which misses our bar of 0.2 eV, DD-PBE0's by 49%, HISS's by 41% and r²SCAN's by 27%. HSE06's changes between metals were off by 17% of the measured changes, within our bar of 50%. In crystalline β-Ga₂O₃ a spin resonance is put down to a hole that traps itself on one O, though that is disputed. r²SCAN's search found none there, which is a miss. HSE06's direct relaxation was added after that, and so doesn't count, but traps one, with its level 0.14 eV (3% of the gap) over the valence edge. HSE06's gap of amorphous InGaZnO₄ is 21% under measured ones, and DD-PBE0's and HISS's are 8 to 9% over."], "members": [{"member": "cell 1, site 138", "r²SCAN": 4.58, "HSE06": 5.1, "DD-PBE0": 6.25, "HISS": 5.98, "HSE06, relaxed": 5.13}, {"member": "cell 2, site 101", "r²SCAN": 3.98, "HSE06": 4.48, "DD-PBE0": 5.62, "HISS": 5.33, "HSE06, relaxed": 4.51}, {"member": "cell 3, site 84", "r²SCAN": 4.26, "HSE06": 4.78, "DD-PBE0": 5.95, "HISS": 5.79, "HSE06, relaxed": 4.81}, {"member": "cell 4, site 87", "r²SCAN": 4.14, "HSE06": 4.7, "DD-PBE0": 5.93, "HISS": 5.83, "HSE06, relaxed": 4.75}, {"member": "cell 5, site 141", "r²SCAN": 4.03, "HSE06": 4.53, "DD-PBE0": 5.68, "HISS": 5.39, "HSE06, relaxed": 4.56}, {"member": "cell 6, site 92", "r²SCAN": 4.16, "HSE06": 4.75, "DD-PBE0": 6.01, "HISS": 5.89, "HSE06, relaxed": 4.76}, {"member": "cell 7, site 117", "r²SCAN": 4.14, "HSE06": 4.72, "DD-PBE0": 5.87, "HISS": 5.63, "HSE06, relaxed": 4.8}, {"member": "cell 8, site 112", "r²SCAN": 4.91, "HSE06": 5.47, "DD-PBE0": 6.68, "HISS": 6.48, "HSE06, relaxed": 5.48}], "agreement": {"margin": 0.05, "all methods": {"on_each_member's_sign": {"agree": 8, "disagree": 0}, "on_each_pair's_order": {"agree": 21, "disagree": 1, "too_close_to_tell": 6}}, "HSE06 against r²SCAN": {"on_each_member's_sign": {"agree": 8, "disagree": 0}, "on_each_pair's_order": {"agree": 23, "disagree": 0, "too_close_to_tell": 5}, "mean_difference": 0.541, "mean_absolute_difference_as_percent_of_the_mean_size": 12.7, "mean_absolute_difference_in_changes_between_members_as_percent_of_their_mean_size": 12.3}, "DD-PBE0 against r²SCAN": {"on_each_member's_sign": {"agree": 8, "disagree": 0}, "on_each_pair's_order": {"agree": 22, "disagree": 1, "too_close_to_tell": 5}, "mean_difference": 1.72, "mean_absolute_difference_as_percent_of_the_mean_size": 40.3, "mean_absolute_difference_in_changes_between_members_as_percent_of_their_mean_size": 26.0}, "HISS against r²SCAN": {"on_each_member's_sign": {"agree": 8, "disagree": 0}, "on_each_pair's_order": {"agree": 22, "disagree": 1, "too_close_to_tell": 5}, "mean_difference": 1.52, "mean_absolute_difference_as_percent_of_the_mean_size": 35.4, "mean_absolute_difference_in_changes_between_members_as_percent_of_their_mean_size": 50.4}, "HSE06, relaxed against r²SCAN": {"on_each_member's_sign": {"agree": 8, "disagree": 0}, "on_each_pair's_order": {"agree": 22, "disagree": 0, "too_close_to_tell": 6}, "mean_difference": 0.575, "mean_absolute_difference_as_percent_of_the_mean_size": 13.5, "mean_absolute_difference_in_changes_between_members_as_percent_of_their_mean_size": 15.4}}}, {"quantity": "the formation energy at charge +1, in eV", "methods_and_checks": ["Plane-wave PAW DFT in our DFT code, in periodic amorphous cells of about 72 metal atoms that a learned potential quenched and r²SCAN relaxed. r²SCAN found the structures, and the hybrids are single points there. DD-PBE0 has 1/ε∞ of exact exchange, and HISS is a double range-separated hybrid. Each site is an O that was chosen for having the largest share of its cell's highest filled level in r²SCAN. \"HSE06, relaxed\" is no single point, but has each structure converged again in HSE06. At each charge DFT relaxed starting structures about the site. Where a first round of those gave a form of the wanted sort, with an even number of electrons, a learned potential proposed more. The lowest form of that sort was taken, which needn't be the lowest in the cell. Where hops were searched, it then settled, step by step, into any lower minimum that it reaches with its charge kept, either over less than 0.2 eV or, if that minimum is no hop away, by a way no higher than its lowest hop. The film wasn't annealed about it. No atom comes or goes, and charge 0 is the perfect film. At +2 two O are bonded, as a peroxide. The first starts lay within about 3.5 Å of the chosen O, and were followed wherever they relaxed to. At +1 one hole is trapped, within 4.2 Å of the chosen O, and may lie on other atoms. A single hole counts as trapped if two atoms have at least 0.45 of its spin in r²SCAN, by Hirshfeld's moments. r²SCAN tends to spread a hole, and to distort the film too little about it. It may find none where a hybrid would, and the hybrids' single points may bind one too weakly. That, or a missed form, would make the correlation energy U too low. So a hole was also relaxed in HSE06 directly, with the metals pushed back from one O near the defect, and the spin set there. It began from r²SCAN's lowest minimum, or from the form with no hole, and r²SCAN's starts may include its result. In \"HSE06, relaxed\", levels and comparisons between sites take the lower of the two forms, unless that hole went over 4.2 Å away. Where it's over 0.1 eV the lower, those comparisons leave out the other methods' values that involve this charge, as a film's means always do. They leave out those values in every method where HSE06's hole didn't stay at the defect, and r²SCAN's lies over 0.2 eV above one that spread or went elsewhere. A formation energy has the Fermi level at the same method's conduction edge and has Kumagai and Oba's correction for a charge's images. A level (q/q′) is the Fermi level at which those charges' lowest forms tie. Unless they say otherwise, levels are counted from the same method's conduction edge in the perfect cell, with its atoms at rest, so a positive one is in the band. The valence edge is that cell's highest filled level, and a level under it means that the holes would rather be in the band. Two charges' forms may lie at different places, and what is calculated from both then includes the energy of that move. A site that has no such form, as one that traps nothing, has no value. At 30 sites of ten such defects in three compositions, r²SCAN's search was repeated with up to twice the starts and other random shakes. Of their 55 forms, 51 kept their energy within 0.05 eV. The other four differed by 0.3 to 0.5 eV (20 to 35% of r²SCAN's mean gap), two each way, so a search can miss a lower form. In cells four times as large, relaxed again in r²SCAN at the lower cutoff and with no new search, 55 formation energies moved by 0.13 eV, and 39 levels by 0.12 (root mean squares; both about 9% of that gap). Those of charged added O, of two holes and of two trapped electrons moved by up to 0.5. One lone hole spread further there. At the same structures, 16 r²SCAN levels differed in VASP by 0.04 eV, and 47 formation energies by 0.08 (root mean squares; 3 and 6% of that gap). From each method's conduction edge, 27 two-electron levels of added O, and of N, F or Cl in an O's place, lay on average 0.60 eV higher in r²SCAN than in the RPA with G₀W₀'s edge, and 0.42 higher in HSE06 (20 and 14% of G₀W₀'s gap). DD-PBE0's and HISS's differed from the RPA's by 2 and 4% of it (root mean squares). No energy or level of this defect in an amorphous film was compared with a measurement, so those and their trends with composition are unchecked. We found no sound measured energy of a peroxide of In, Ga or Zn. In crystals, the enthalpies of making Li₂O₂, SrO₂ and BaO₂ from their metals' oxides and O₂ were compared with measured ones, at 298 K and with r²SCAN's harmonic modes. HSE06's were too high by 0.29 eV for each added O (a root mean square; 49% of their size), which misses our bar of 0.2 eV, DD-PBE0's by 49%, HISS's by 41% and r²SCAN's by 27%. HSE06's changes between metals were off by 17% of the measured changes, within our bar of 50%. In crystalline β-Ga₂O₃ a spin resonance is put down to a hole that traps itself on one O, though that is disputed. r²SCAN's search found none there, which is a miss. HSE06's direct relaxation was added after that, and so doesn't count, but traps one, with its level 0.14 eV (3% of the gap) over the valence edge. HSE06's gap of amorphous InGaZnO₄ is 21% under measured ones, and DD-PBE0's and HISS's are 8 to 9% over."], "members": [{"member": "cell 1, site 138", "r²SCAN": 2.27, "HSE06": 2.94, "DD-PBE0": 3.6, "HISS": 3.57, "HSE06, relaxed": 2.85}, {"member": "cell 2, site 101", "r²SCAN": 1.81, "HSE06": 2.56, "DD-PBE0": 3.28, "HISS": 3.28, "HSE06, relaxed": 2.49}, {"member": "cell 3, site 84", "r²SCAN": 1.89, "HSE06": 2.55, "DD-PBE0": 3.23, "HISS": 3.25, "HSE06, relaxed": 2.51}, {"member": "cell 4, site 87", "HSE06, relaxed": 2.73}, {"member": "cell 5, site 141", "r²SCAN": 2.39, "HSE06": 2.93, "DD-PBE0": 3.55, "HISS": 3.49, "HSE06, relaxed": 2.89}, {"member": "cell 6, site 92", "HSE06, relaxed": 2.84}, {"member": "cell 7, site 117", "r²SCAN": 1.87, "HSE06": 2.45, "DD-PBE0": 3.05, "HISS": 2.95, "HSE06, relaxed": 2.46}, {"member": "cell 8, site 112", "r²SCAN": 2.26, "HSE06": 3.12, "DD-PBE0": 3.87, "HISS": 3.86, "HSE06, relaxed": 2.95}], "agreement": {"margin": 0.05, "all methods": {"on_each_member's_sign": {"agree": 6, "disagree": 0}, "on_each_pair's_order": {"agree": 9, "disagree": 3, "too_close_to_tell": 3}}, "r²SCAN against HSE06, relaxed": {"on_each_member's_sign": {"agree": 6, "disagree": 0}, "on_each_pair's_order": {"agree": 9, "disagree": 1, "too_close_to_tell": 5}, "mean_difference": -0.61, "mean_absolute_difference_as_percent_of_the_mean_size": 22.7, "mean_absolute_difference_in_changes_between_members_as_percent_of_their_mean_size": 32.1}, "HSE06 against HSE06, relaxed": {"on_each_member's_sign": {"agree": 6, "disagree": 0}, "on_each_pair's_order": {"agree": 11, "disagree": 0, "too_close_to_tell": 4}, "mean_difference": 0.0667, "mean_absolute_difference_as_percent_of_the_mean_size": 2.6, "mean_absolute_difference_in_changes_between_members_as_percent_of_their_mean_size": 27.1}, "DD-PBE0 against HSE06, relaxed": {"on_each_member's_sign": {"agree": 6, "disagree": 0}, "on_each_pair's_order": {"agree": 11, "disagree": 0, "too_close_to_tell": 4}, "mean_difference": 0.738, "mean_absolute_difference_as_percent_of_the_mean_size": 27.4, "mean_absolute_difference_in_changes_between_members_as_percent_of_their_mean_size": 51.9}, "HISS against HSE06, relaxed": {"on_each_member's_sign": {"agree": 6, "disagree": 0}, "on_each_pair's_order": {"agree": 11, "disagree": 0, "too_close_to_tell": 4}, "mean_difference": 0.708, "mean_absolute_difference_as_percent_of_the_mean_size": 26.3, "mean_absolute_difference_in_changes_between_members_as_percent_of_their_mean_size": 67.4}}}]}